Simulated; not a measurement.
{"formula": "BaMgO2", "space_group": "P4/nmm", "property": "point defect", "of": {"defect": "interstitial H"}, "method": {"name": "DD-RSH-CAM supercell at one k-point, with the atoms held where r²SCAN left them after a search in PBEsol, and corrected for its size", "program": "VASP 6.6.1, with our DFT code for the band gap and the permittivities, and pydefect 0.10.1 for the correction", "known_error": "Hydrogen's levels were 0.13 eV from measured ones on average in eight semiconductors, though in wide gaps it came out deep where a shallow state is also seen."}, "notes": ["Charges from +1 to −1 were calculated, in a supercell of 64 atoms whose images lie 11.1 Å apart. There, at one mean-value k-point, away from Γ, VASP relaxed twelve defect structures with PBEsol, and then, with r²SCAN, the best at each charge that the defect held. A relaxation stops, often at its first step in the second functional, once it is predicted to gain under 4 meV more in the first or 8 meV in the second, and that gain is counted. One that runs out of steps may have up to 50 meV left. The size correction (after Kumagai and Oba) uses a static permittivity of 19.3 to 19.4 by axis.", "VASP then ran DD-RSH-CAM on four of the defect's structures and on the perfect cell, with the atoms held. Those are the states that were stable in r²SCAN or might become so, and the hybrid hasn't tested any other charge. The valence-band top is the perfect cell's highest level, moved by r²SCAN's step from its k-point to the true top, and the gap of 5.7 eV is DD-RSH-CAM's by our DFT code. DD-RSH-CAM's share of exact exchange falls from 100% at short range to 27% at long range, which is the inverse of the crystal's electronic permittivity, and is half way between at 0.3 Å.", "Only its likeliest places were calculated, so a lower one may have been missed. Only the nearest neighbours are listed, so longer bonds may be left out.", "In our tests on nine oxides of Zn, Cd or main-group metals, DD-RSH-CAM's gap was always wider than the measured one, by 0.7 eV on average. So this gap may be too wide, and levels may lie nearer one edge or both than is given.", "The remaining notes are on the crystal's structure and ground state.", "The gap in r²SCAN is typically 20 to 30% too narrow, by our tests."], "values": {"host_band_gap_eV": 5.67, "stable_charges": [1, -1], "transition_levels": [{"charges": "+1/-1", "above_valence_band_eV": 4.26, "below_conduction_band_eV": 1.4}]}, "structure": {"origin_choice": 2, "cell": {"a": 3.935, "c": 7.799}, "sites": [["Ba", "2c", 0.25, 0.25, 0.3227], ["Mg", "2c", 0.25, 0.25, 0.921], ["O", "2a", 0.75, 0.25, 0], ["O", "2c", 0.25, 0.25, 0.6609]], "relaxed_in": "r²SCAN", "starting_structure": "a calculated one from the Alexandria database"}, "ground_state": {"method": "r²SCAN", "program": "our DFT code", "energy_above_hull_meV_per_atom": 35, "magnetic_order": "none"}, "notes_on_the_results": {"notes": ["As the Fermi level rises through the gap, the defect's charge goes from +1 to −1. (+1/−1) lies 4.26 eV above the valence-band top and 1.40 eV below the conduction-band bottom. It takes more than one electron at once (negative U), and there the charge 0 lies 0.90 eV higher.", "Counting from the valence-band top, the study from r²SCAN's energies, in HSE06's gap of 4.2 eV, has (+1/−1) at 3.10 eV. That puts (+1/−1) 1.08 eV below HSE06's conduction-band bottom.", "At a charge of +1, it has 1 O at 0.97 Å. At a charge of −1, it has 4 Ba at 2.34 Å and 4 O at 2.57 Å."]}, "run_times": {"this_property": ["Our DFT code, r²SCAN DFPT permittivity and Born charges with their ground state (8 atoms, 64 k-points, further k-points of its own for the field's response): 19 s on 4 vCPUs (AMD EPYC).", "Our DFT code, RPA@r²SCAN dielectric matrix at one q-point with its ground state (8 atoms, 4 k-points, 1,084 empty bands, 150 eV screening cutoff): 19 s on 16 vCPUs (Intel Xeon).", "Our DFT code, DD-RSH-CAM single point (8 atoms, 75 k-points): 23 s on 16 vCPUs (Intel Xeon).", "Our DFT code, DD-RSH-CAM's screened stand-in single point with band energies (8 atoms, 75 k-points, bands at 3 k-points): 35 s on 16 vCPUs (Intel Xeon).", "Our DFT code, r²SCAN single point (8 atoms, 64 k-points): 3 s on 4 vCPUs (AMD EPYC).", "Our DFT code, HSE06 single point with band energies (8 atoms, 75 k-points, bands at 3 k-points): 34 s on 16 vCPUs (Intel Xeon).", "Our DFT code, r²SCAN single point with band energies (8 atoms, 144 k-points, bands at 4 k-points): 4 s on 4 vCPUs (AMD EPYC).", "Our DFT code, r²SCAN DFPT Γ-point phonons, permittivity and Born charges with their ground state (8 atoms, 64 k-points, further k-points of its own for the field's response): 36 s on 4 vCPUs (AMD EPYC).", "pydefect, finite-size charge corrections, 20 runs: 1 to 2 s each on 4 vCPUs, summing to 35 s.", "Its runs, timed or not, include those on the perfect crystal, and the semilocal search for the defect's structures."]}}